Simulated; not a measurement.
{"formula": "Ce(AsO4)Br", "space_group": "C2/m", "property": "orbital make-up of the electronic states", "method": {"name": "r²SCAN, with Löwdin's projections of the states", "program": "our DFT code", "known_error": "In our tests on 61 crystals, our DFT code and VASP agreed within 0.05 eV on a centre and 1 point on a share nine times in ten, but another choice of orbitals often changes a share by 10 to 60% of itself, and typically moves a centre by 0.1 eV, or by 0.3 for an early metal's d and 0.7 for a metal's p."}, "notes": ["Our DFT code projects the states on free atoms' orbitals, made orthogonal by Löwdin's method, and our own script averages over energy, so counts and shares are approximate.", "A shell's centre is the mean energy of the middle 80% of its filled states, over all its element's atoms, and its marks are the means around their 10% and 90% points. Its count includes its share of the bonds, so a formally empty shell has one too.", "What a shell has below the lowest energy that is counted, as in the 2s bands of N, O and F, is left out, so its count can be short.", "Energies are from the valence-band top, and states are counted down to −12 eV, or −17 for As 4s. A shell may have gaps between its marks, so its centre is a mean and needn't be a level. Weight in a distant band can pull a mark far out, and the centre too.", "The shares of the highest filled and the lowest empty state are means over any states that are degenerate with them. Those within 0.3 eV can differ, since a flatter band nearby can outweigh that state.", "The rest of the states lies in shells that aren't named, such as most elements' outer s, or in no orbital, as between the atoms. Most metals' empty p shells aren't projected on, so their neighbours' counts and shares take in part of that weight.", "The d shell of Ce is wide enough to take in part of the neighbours' states, so its weight in the filled states can be too high.", "These states are calculated without spin–orbit coupling, which would split Br 4p and Ce 4f."], "values": {"filled_shells": {"Ce 5d": {"electrons_per_atom": 1.4, "centre_eV": -3.99, "lower_mark_eV": -6.9, "upper_mark_eV": -1.8}, "Ce 4f": {"electrons_per_atom": 0.9, "centre_eV": -2.12, "lower_mark_eV": -4.7, "upper_mark_eV": -0.5}, "As 4s": {"electrons_per_atom": 0.5, "centre_eV": -9.15, "lower_mark_eV": -9.6, "upper_mark_eV": -8.8}, "As 4p": {"electrons_per_atom": 1.1, "centre_eV": -5.75, "lower_mark_eV": -6.2, "upper_mark_eV": -4.2}, "O 2p": {"electrons_per_atom": 4.8, "centre_eV": -3.39, "lower_mark_eV": -6.4, "upper_mark_eV": -1.7}, "Br 4p": {"electrons_per_atom": 5.2, "centre_eV": -1.34, "lower_mark_eV": -3.0, "upper_mark_eV": -0.5}}, "shares_within_0.3_eV_of_the_valence_band_top_percent": {"Br 4p": 76, "Ce 4f": 18, "Ce 5d": 3, "O 2p": 1, "the rest": 2}, "shares_within_0.3_eV_of_the_conduction_band_bottom_percent": {"Ce 4f": 95, "O 2p": 3, "Br 4p": 1, "the rest": 1}, "shares_of_the_highest_filled_state_percent": {"Br 4p": 75, "Ce 4f": 19, "Ce 5d": 3, "O 2p": 2, "the rest": 1}, "shares_of_the_lowest_empty_state_percent": {"Ce 4f": 97, "O 2p": 2, "As 4s": 1}}, "structure": {"cell": {"a": 10.323, "b": 7.041, "c": 6.756, "beta": 105.21}, "sites": [["Ce", "4i", 0.2443, 0, 0.1459], ["As", "4i", 0.3654, 0, 0.7342], ["O", "4i", 0.2901, 0, 0.4833], ["O", "4i", 0.4681, 0, 0.2217], ["O", "8j", 0.1908, 0.3169, 0.1447], ["Br", "4i", 0.0183, 0, 0.7585]], "relaxed_in": "r²SCAN", "starting_structure": "a calculated one from the Alexandria database"}, "ground_state": {"method": "r²SCAN", "program": "our DFT code", "energy_above_hull_meV_per_atom": 0, "magnetic_order": "none"}, "notes_on_the_results": {"notes": ["The remaining notes are on the crystal's structure and ground state.", "At its size, the gap in r²SCAN is typically 20 to 40% too narrow, by our tests, and can be under half the real one."]}, "run_times": {"this_property": ["Our DFT code, r²SCAN single point with density of states (14 atoms, 5×5×5 k-mesh, 900-point k-mesh for the density of states): 45 s on 16 vCPUs (Intel Xeon)."]}}